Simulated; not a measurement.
{"fragment": "Al(CH3)3", "formula": "AlC3H9", "face": "θ-CuAl₂(101)", "about": "Part of a network of reactions for the thermal atomic layer deposition of CuAl2 on itself. The slab was cut from the crystal at rev-vdW-DF2's lattice (a = 6.044, c = 4.870 Å), and is 6.3 Å thick, with its lowest 42% of atoms held and Al and Cu outermost. In rev-vdW-DF2 its surface energy is 20% above that of the lowest face that was tried, (001), at chemical potentials midway between those of the film's equilibria with its two neighbouring solids. In rev-vdW-DF2's tests of this slab with Cl, CO and an adatom, a finer k-mesh than the energies' moved an energy of adsorption by up to 0.03 eV (2.5%), a wider cell (where the site was the same) by 0.01 eV (1.1%), and more held layers by 0.11 eV (10.4%), where the percentages are of those energies' mean size. By rev-vdW-DF2's static energies this ending would take up more Al even at the film's Al-poor limit, so a lone fragment here binds to a face that would probably be partly covered. The film is taken to be this form of the crystal, though it may grow in another, or be amorphous.", "method": "Plane-wave PAW DFT. rev-vdW-DF2 made the structures and vibrations, from starts that learned potentials proposed, and r²SCAN+rVV10, optB88-vdW and RPBE are single points on those structures. optB88-vdW is close kin to rev-vdW-DF2, so their agreement shows little, and RPBE has no dispersion, so it binds large fragments too weakly. A star marks what is adsorbed. Each fragment is alone in its cell on a clean face, where a film that grows is crowded and rough. Energies are electronic, with no zero-point energy unless they say so. The slab is Al48Cu24, with its lowest 30 atoms held, in a cell of 1.41 nm² by 22.5 Å, with a dipole correction. Its k-mesh is 2×2 shifted for structures and 3×3 shifted for energies, which are extrapolated from a Gaussian smearing of 0.2 eV. Each energy had a search for lower electronic states. rev-vdW-DF2's also tested for a magnet, and the other methods have spin only where it found one. Free molecules and solids were relaxed in rev-vdW-DF2 too, in cells and meshes of their own, and each method has one cutoff for them and the slab. Atoms count as bonded within 1.22 times the sum of their covalent radii plus 0.1 Å, and hollows of different stacking aren't told apart. Wavenumbers are with the slab held still, so by the reduced mass the stretch of a bond to one of its atoms is too low, by up to about half where that atom is much the lighter.", "search": "The learned potential PET-MAD relaxed 112 starts, which were made by bringing the free molecule down onto the face, and as that could put its centre on the slab, 48 more that were docked. It then tried 64 changes to the lowest. Another learned potential relaxed 144 more starts. DFT relaxed 5 of the proposed structures.", "known_errors": ["Against 9 binding energies of H, O and small molecules on Ru, Rh and Ir, derived from measurements, the mean absolute error was 0.33 eV (29% of the mean size) in rev-vdW-DF2, 0.49 (43%) in r²SCAN+rVV10, 0.33 (29%) in optB88-vdW and 0.29 (25%) in RPBE. In rev-vdW-DF2, all of them were too strong. RPBE's error is mostly that of NH₃ and two alkanes, which it binds too weakly or not at all. In rev-vdW-DF2, 7 differences between them of over 0.2 eV (0.61 on average) were 25% off, and 100% had the right sign. So rev-vdW-DF2 missed our pass mark (0.2 eV and 25%, with differences under 50% off and 85% right in sign). Trends between faces are barely tested. No measured case had a halogen, a precursor or a large ligand, or was on Mo or a compound.", "In all 26 whole reactions that were checked against tabulated enthalpies (of metal halides, carbonyls and RuO₄), all four methods put the way from the gaseous precursor to the film too far uphill, by a mean 1.6 to 1.9 eV a molecule (47% to 57% of the mean size). Their spread doesn't show this error, and how it's shared among the steps is unknown.", "A random 75 early fragments were searched again, about three times as hard and from another seed. In rev-vdW-DF2 that found a state over 0.1 eV lower (3% of a mean formation energy) in 6 of them, by at most 0.8 eV. The larger ones among them had had about 50 to 65 starts on PET-MAD, where later ones have 112."], "first_starts_that_became_something_else_on_PET-MAD": {"Al(CH3)2* + CH3*": 75}, "adsorption_energy_eV": {"reaction": "Al(CH3)3(g) → Al(CH3)3*", "rev-vdW-DF2": -0.87, "r²SCAN+rVV10": -1.08, "optB88-vdW": -0.9, "RPBE": -0.03, "range": "1.05 eV, 146% of their mean size (0.21 eV without RPBE)", "signs": "too near zero to tell"}, "formation_energy_eV": {"reaction": "Al(solid) + 3 CH4(g) → Al(CH3)3* + 1.5 H2(g)", "rev-vdW-DF2": 1.14, "r²SCAN+rVV10": 1.1, "optB88-vdW": 0.92, "RPBE": 2.07, "range": "1.15 eV, 88% of their mean size (0.22 eV without RPBE)", "signs": "agree"}, "desorption": {"about": "Whole, by detailed balance with an ideal gas, assuming that every collision sticks with no barrier, on 15 sites a nm². It may react sooner. The adsorbate's atoms vibrate harmonically on a rigid slab, with imaginary modes and those under 50 cm⁻¹ raised to that, which understates the entropy of what is loosely bound.", "°C": [200, 300, 400], "rev-vdW-DF2_zero_point_change_on_adsorbing_eV": 0.02, "free_energy_of_adsorption_at_10_Pa_eV": {"rev-vdW-DF2": [0.44, 0.7, 0.96], "r²SCAN+rVV10": [0.23, 0.49, 0.75], "optB88-vdW": [0.41, 0.67, 0.93]}, "log10_rate_constant_per_s": {"rev-vdW-DF2": [8.7, 10.1, 11.1], "r²SCAN+rVV10": [6.4, 8.3, 9.5], "optB88-vdW": [8.4, 9.9, 10.9], "range": [2.3, 1.8, 1.6]}, "unbound_at_this_structure_or_too_weakly_bound_for_a_rate_in": ["RPBE"]}, "in_rev-vdW-DF2": {"bonded": "Al to 1 Al and 1 Cu; C to 1 Al", "bonds_to_the_slab_Å": {"Al1–Cu(s)": [2.46], "Al1–Al(s)": [2.82], "C2–Al(s)": [2.08]}, "own_bonds_Å": {"Al1–C2": 2.39, "Al1–C6": 1.98, "Al1–C10": 1.97}, "bader_charge_e": -0.16, "bader_charges_e": {"Al1": 2.12, "C2": -0.83, "C6": -0.71, "C10": -0.7}, "work_function_eV": {"clean": 4.6, "with_it": 4.49}, "d_band_centre_of_the_bonded_atoms_when_clean_eV": -3.3, "largest_move_of_a_slab_atom_Å": 0.14, "wavenumbers_cm-1": "31 59 68 98 111 115 125 132 159 199 206 235 387 546 562 585 597 624 667 672 697 1168 1176 1209 1359 1390 1391 1393 1395 1405 2881 2909 2914 2931 2982 2986 2987 2990 3006", "poses_and_their_eV_above_it_on_the_structures_mesh": [["Al to 1 Al and 1 Cu; C to 1 Al", 0.0], ["Al to 2 Al and 1 Cu; C to 1 Al", 0.27]], "structure_Å": "Al1 0.00 0.00 2.05; C2 -0.71 2.28 2.07; H3 -1.71 2.56 2.44; H4 -0.15 1.91 2.95; H5 -0.16 3.21 1.81; C6 1.71 0.14 3.03; H7 2.41 0.87 2.57; H8 2.23 -0.83 3.04; H9 1.55 0.45 4.08; C10 -1.59 -0.82 2.88; H11 -2.53 -0.58 2.34; H12 -1.50 -1.92 2.90; H13 -1.71 -0.47 3.92; Cu(s) 0.20 -0.42 -0.37; Al(s) -1.11 1.71 0.11"}, "doubts": ["Some of these results are doubtful; see the notes after them."], "notes_on_the_results": {"doubts": ["In DFT 1 of its 5 starts didn't stay whole, and the lowest of those became Al(CH3)2* + CH3*, so this minimum may be a high and short-lived one, whose energy is no guide to how strongly the face binds it."]}, "run_times": ["a search for a fragment's poses with the learned potential PET-MAD (85 atoms): 1,785 s on 16 vCPUs (Intel Xeon).", "relaxations with a learned potential, and not DFT (85 atoms): 42 s on one shared H100.", "rev-vdW-DF2 relaxation of a slab, 6 runs (72 to 85 atoms): 53 to 287 s each on 16 vCPUs (AMD EPYC, Intel Xeon).", "rev-vdW-DF2 single point on a slab, with a search for lower electronic states, 3 runs (72 to 85 atoms): 18 to 717 s each on 16 vCPUs (AMD EPYC, Intel Xeon).", "r²SCAN+rVV10 single point on a slab, with a search for lower electronic states, 2 runs (72 to 85 atoms): 152 to 197 s each on 16 vCPUs (Intel Xeon).", "optB88-vdW single point on a slab, with a search for lower electronic states, 2 runs (72 to 85 atoms): 28 to 65 s each on 16 vCPUs (AMD EPYC, Intel Xeon).", "RPBE single point on a slab, with a search for lower electronic states, 2 runs (72 to 85 atoms): 21 to 86 s each on 16 vCPUs (AMD EPYC, Intel Xeon).", "rev-vdW-DF2 force constants of an adsorbate by finite differences in the DFT code, 3 runs (85 atoms): 435 to 850 s each on 16 vCPUs (AMD EPYC, Intel Xeon)."]}